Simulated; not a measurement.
{"formula": "Rb3CdF6", "space_group": "P2_1/c", "property": "Bader charges", "method": {"name": "r²SCAN, with Bader's analysis of the density", "program": "our DFT code", "known_error": "In our tests on over 100 crystals, our DFT code's and VASP's mean charges of an element differed by 0.01 e in the median, and by about 0.3 e at most, in perchlorates, where our DFT code's match a calculation with all the electrons."}, "notes": ["A Bader charge is not an oxidation state: in a salt it's usually smaller, and in an alloy it also counts how the atoms share the space.", "Our own script averages the atoms' charges, and gives any maximum of the density on a bond between two like atoms of a non-metal or metalloid to those atoms.", "Electrons between the atoms, as in an electride, count as an atom's unless the density has a maximum there.", "The remaining notes are on the crystal's structure and ground state.", "Without a U, r²SCAN can turn an insulating oxide or halide with moments into a metal.", "r²SCAN can give a metal moments that are too large, or that the real one lacks, and can choose the wrong order."], "caution": "The crystal's structure or ground state is in some doubt; see the notes after the results.", "values": {"mean_charges_e": {"Rb": 0.91, "Cd": 1.63, "F": -0.73}, "mean_basin_volumes_Å3": {"Rb": 26.5, "Cd": 12.9, "F": 17.8}}, "structure": {"cell": {"a": 6.467, "b": 6.742, "c": 11.256, "beta": 125.13}, "sites": [["Rb", "2a", 0, 0, 0], ["Rb", "4e", 0.2322, 0.053, 0.7491], ["Cd", "2d", 0.5, 0, 0.5], ["F", "4e", 0.1909, 0.1783, 0.4561], ["F", "4e", 0.2655, 0.739, 0.4384], ["F", "4e", 0.3797, 0.0438, 0.2816]], "relaxed_in": "r²SCAN", "starting_structure": "a calculated one from the Alexandria database"}, "ground_state": {"method": "r²SCAN", "program": "our DFT code", "energy_above_hull_meV_per_atom": 28, "magnetic_order": "ferromagnetic", "kind_of_order_is_decided_in_this_method": false}, "notes_on_the_results": {"notes": ["The remaining notes are on the crystal's structure and ground state.", "The magnetic order is undecided, since the lowest states are too close to rank with confidence."]}, "run_times": {"this_property": ["Our DFT code, r²SCAN single point with Bader charges (20 atoms, 240 k-points, spin-polarised): 1.8 min on 16 vCPUs (Intel Xeon)."]}}